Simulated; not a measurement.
{"formula": "KBO2", "space_group": "R-3c", "property": "relaxed structure and ground state", "method": {"name": "vdW-DF2", "program": "VASP 6.6.1", "in_general": "The crystal is relaxed with density functional theory in VASP, a plane-wave PAW code, using vdW-DF2, a nonlocal van der Waals functional, with spin. DFT starts from a learned potential's guess (PET-MAD or PET-OMat) where that lies near the starting structure, and from the starting structure too where the guess goes far. A few collinear magnetic orders are tried wherever a moment survives, and the relaxation keeps the starting symmetry unless such an order lowers it. All this is at 0 K, for perfectly ordered crystals, without zero-point energy, spin–orbit coupling or a Hubbard U. VASP gives the energies, forces and stresses, and our own optimiser moves the atoms and the cell, with the stress corrected for the finite cutoff."}, "structure": {"cell": {"a": 12.926, "c": 7.331}, "sites": [["K", "18e", 0.4379, 0, 0.25], ["B", "18e", 0.1133, 0, 0.25], ["O", "18e", 0.2156, 0, 0.25], ["O", "18e", 0.8918, 0, 0.25]], "relaxed_in": "vdW-DF2", "starting_structure": "a measured one from the Crystallography Open Database", "before_relaxation": {"space_group": "R-3c", "cell": {"a": 12.76, "c": 7.34}, "sites": [["K", "18e", 0.4387, 0, 0.25], ["B", "18e", 0.1111, 0, 0.25], ["O", "18e", 0.2157, 0, 0.25], ["O", "18e", 0.8916, 0, 0.25]]}}, "values": {"volume_Å3_per_atom": 14.73, "density_g_per_cm3": 2.31, "formation_energy_eV_per_atom": -2.561, "band_gap_eV": 3.97, "least_direct_gap_eV": 3.97, "magnetic_order": "none"}, "measured": ["Measured at an unlisted temperature: a = 12.760 Å and c = 7.340 Å (Schneider and Carpenter, Acta Crystallographica B 26, 1189, 1970; COD 2106433). The relaxed volume is 2.5% larger. In the measured cell, the relaxed fractional coordinates put every atom within 0.03 Å of its measured place."], "notes_on_the_results": {"notes": ["Relaxed KBO₂: space group R-3c, 24 atoms in the primitive cell, 14.73 Å³ per atom, 2.31 g/cm³", "Neighbours: K has 7 O (2 at 2.80, 4 at 2.84 and 1 at 2.87 Å). B has 3 O (1 at 1.32 and 2 at 1.43 Å). O1 has 1 B at 1.32 Å and 5 K (4 at 2.84 and 1 at 2.87 Å). O2 has 2 B at 1.43 Å (125° apart) and 2 K at 2.80 Å. The shortest K–B distance is 3.15 Å and K–K 3.38 Å.", "Formation energy: −2.561 eV per atom, from bcc K (space group Im-3m), α-rhombohedral B (space group R-3m) and O₂ molecules.", "Magnetism: no moments survive from a start with parallel spins.", "Band gap (vdW-DF2): 3.97 eV, direct, at Γ."]}, "run_times": {"this_calculation": ["VASP, vdW-DF2 single point, 2 runs (24 atoms): 79 s (3×3×3 k-mesh, spin-polarised, light settings) and 90 s (4×4×4 k-mesh) on 32 vCPUs (AMD EPYC).", "The learned potential PET-OMat, finite-difference Hessian to precondition DFT's relaxation (24 atoms): 8 s on 4 vCPUs (Intel Xeon).", "VASP, vdW-DF2 relaxation (24 atoms, 3×3×3 k-mesh, 5 steps): 3.5 min on 32 vCPUs (AMD EPYC).", "VASP, vdW-DF2 single point with band energies (24 atoms, 28 k-points, bands at 47 k-points): 1.9 min on 32 vCPUs (AMD EPYC).", "Together these used 4.4 vCPU-hours."]}}